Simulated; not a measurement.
{"formula": "Cr3O8", "space_group": "C2/m", "property": "magnetic ground state among collinear orders", "method": {"name": "r²SCAN+U+rVV10 (U = 1 eV on Cr)", "program": "dft", "known_error": "On oxides and halides with a U in our tests, it told rightly whether a magnet has a net moment or is an antiferromagnet in 158 of 184, missed measured ordered moments by 0.3 μB on average, and gave an order to 10 of 11 that really have none. Its competing phases and elements may have used one too. Put on one zero, their energies agreed within 0.13 meV per atom in nine of ten, but about one magnetic run in fifty ended in another state."}, "notes": ["The moments are spins alone, and a site's is that within a sphere whose radius is about 0.4 of its atom's shortest bond.", "A label such as Cr1 counts that element's sites, in the structure's order."], "caution": "Some of these results are doubtful; see the notes after them.", "structure": {"cell": {"a": 8.709, "b": 5.363, "c": 5.848, "beta": 89.1}, "sites": [["Cr", "2a", 0, 0, 0], ["Cr", "4i", 0.3539, 0, 0.259], ["O", "4i", 0.2157, 0, 0.0717], ["O", "4i", 0.2902, 0, 0.5103], ["O", "8j", 0.035, 0.2451, 0.7798]], "relaxed_in": "r²SCAN+U+rVV10 (U = 1 eV on Cr)", "starting_structure": "a calculated one from the Materials Project"}, "values": {"magnetic_order": "antiferromagnetic", "kind_of_order_is_decided_in_this_method": true, "net_moment_μB_per_formula_unit": 0.0, "site_moments_μB": {"Cr1": [1.63, -1.63], "Cr2": [0.03, -0.03], "O3": [0.05, -0.05]}, "list_of_orders": [{"order": "the ground state's order (spins opposed in half of the Cr1–Cr1 pairs at 5.11 Å and none at 5.85 Å)", "energy_meV_per_magnetic_atom": -1.7}, {"order": "spins opposed in half of the Cr1–Cr1 pairs at 5.11 Å and all at 5.85 Å", "energy_meV_per_magnetic_atom": -0.9}, {"order": "parallel spins", "energy_meV_per_magnetic_atom": 0}, {"order": "spins opposed in all of the Cr1–Cr1 pairs at 5.11 Å and all at 5.85 Å", "energy_meV_per_magnetic_atom": 0.3}]}, "ground_state": {"method": "r²SCAN+U+rVV10", "program": "dft", "energy_above_hull_meV_per_atom": 99}, "notes_on_the_results": {"notes": ["By their coarse meshes of k-points, the list's energies can be several meV off.", "The crystal's relaxation moved far from the starting structure.", "Another structure of this formula, one from Alexandria in space group Pnnm, lies 7 meV per atom below the crystal.", "Spins are opposed in half of the Cr1–Cr1 pairs at 5.11 Å and in all at 5.36 Å. The spins form alternating (110) layers, 4.6 Å apart.", "This is the lowest state found from 17 collinear starts. The list's distances and energies, per magnetic atom, are from rougher runs with fewer k-points, on the structure relaxed from parallel spins. With the two compared states relaxed and with the full k-points, this state lies 2.1 meV per magnetic atom below parallel spins. The list leaves out further states, from +0.3 up. The atoms that count as magnetic here are 1/3 of the Cr.", "In its magnetic order, a distortion shifts atoms by up to 0.01 Å, which is averaged out in the structure that is given.", "The electrons with a U may settle in several states, and this is the lowest that a search found in this cell.", "In our tests on oxides of tetravalent or pentavalent Cr, so narrow a gap in r²SCAN with a U was typically a quarter of HSE06's. So it may be several times too narrow, though the only one that we could set against measurement was too wide."]}}